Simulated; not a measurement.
{"formula": "U4RhGa12", "space_group": "Im-3m", "property": "Bader charges", "method": {"name": "r²SCAN, with Bader's analysis of the density", "program": "our DFT code", "known_error": "In our tests on over 100 crystals, our DFT code's and VASP's mean charges of an element differed by 0.01 e in the median, and by about 0.3 e at most, in perchlorates, where our DFT code's match a calculation with all the electrons."}, "notes": ["Sites are numbered by element in the order of the structure's list, and are given only where an element's atoms differ by 0.05 e or more.", "A Bader charge is not an oxidation state: in a salt it's usually smaller, and in an alloy it also counts how the atoms share the space.", "Our own script averages the atoms' charges, and gives any maximum of the density on a bond between two like atoms of a non-metal or metalloid to those atoms.", "Electrons between the atoms, as in an electride, count as an atom's unless the density has a maximum there.", "The values leave out spin–orbit coupling.", "The remaining notes are on the crystal's structure and ground state.", "A partly filled 5f shell has several states in r²SCAN, and a calculation can end in one that is up to 0.1 eV per atom above the lowest, with another gap and another ranking of the magnetic orders. In our tests, r²SCAN's volumes for metals with moments on uranium ran from 4% too small to 7% too large.", "DFT can miss strong correlation in the 5f bands of uranium, so the real states at the Fermi level may be quite different.", "r²SCAN can give a metal moments that are too large, or that the real one lacks, and can choose the wrong order."], "caution": "The crystal's structure or ground state is in some doubt; see the notes after the results.", "structure": {"cell": {"a": 8.593}, "sites": [["U", "8c", 0.25, 0.25, 0.25], ["Rh", "2a", 0, 0, 0], ["Ga", "12d", 0.25, 0, 0.5], ["Ga", "12e", 0.2905, 0, 0]], "relaxed_in": "r²SCAN", "starting_structure": "a calculated one from the Materials Project"}, "values": {"mean_charges_e": {"U": 1.27, "Rh": -0.91, "Ga": -0.35}, "charges_of_unlike_sites_e": {"Ga1": -0.42, "Ga2": -0.27}, "mean_basin_volumes_Å3": {"U": 21.4, "Rh": 19.8, "Ga": 17.6}}, "ground_state": {"method": "r²SCAN", "program": "our DFT code", "energy_above_hull_meV_per_atom": 0, "magnetic_order": "antiferromagnetic"}, "notes_on_the_results": {"notes": ["The remaining notes are on the crystal's structure and ground state.", "The ground state's moments on uranium are the spins alone, without the orbital moments that spin–orbit coupling brings. The real moments on uranium, and their order, may be quite different, and in many such metals they vanish."]}, "run_times": {"this_property": ["Our DFT code, r²SCAN single point with Bader charges (34 atoms, 128 k-points, spin-polarised): 77 s on 16 vCPUs (AMD EPYC)."]}}